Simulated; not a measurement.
{"formula": "Ag2CuGeS4", "space_group": "Pmn2_1", "property": "orbital make-up of the electronic states", "method": {"name": "r²SCAN, with Löwdin's projections of the states", "program": "our DFT code", "known_error": "In our tests on 61 crystals, our DFT code and VASP agreed within 0.05 eV on a centre and 1 point on a share nine times in ten, but another choice of orbitals often changes a share by 10 to 60% of itself, and typically moves a centre by 0.1 eV, or by 0.3 for an early metal's d and 0.7 for a metal's p."}, "notes": ["Our DFT code projects the states on free atoms' orbitals, made orthogonal by Löwdin's method, and our own script averages over energy, so counts and shares are approximate.", "A shell's centre is the mean energy of the middle 80% of its filled states, over all its element's atoms, and its marks are the means around their 10% and 90% points. Its count includes its share of the bonds, so a formally empty shell has one too.", "Energies are from the Fermi level, and states are counted down to −12 eV, or −17 for Ge 4s, Ge 4p and S 3p. A shell may have gaps between its marks, so its centre is a mean and needn't be a level. Weight in a distant band can pull a mark far out, and the centre too.", "Densities of states are of both spins, and are converged to about 5%, except beside narrow peaks and in dips. Those at the Fermi level are averaged over about 0.1 eV, so beside a steep edge they take in its tail.", "The rest of the states lies in shells that aren't named, such as most elements' outer s, or in no orbital, as between the atoms. Most metals' empty p shells aren't projected on, so their neighbours' counts and shares take in part of that weight."], "values": {"filled_shells": {"Ag 4d": {"electrons_per_atom": 9.8, "centre_eV": -3.41, "lower_mark_eV": -4.7, "upper_mark_eV": -1.6}, "Cu 3d": {"electrons_per_atom": 9.6, "centre_eV": -1.97, "lower_mark_eV": -3.8, "upper_mark_eV": -0.6}, "Ge 4s": {"electrons_per_atom": 1.2, "centre_eV": -10.42, "lower_mark_eV": -14.6, "upper_mark_eV": -6.1}, "Ge 4p": {"electrons_per_atom": 2.2, "centre_eV": null, "lower_mark_eV": null, "upper_mark_eV": -1.9}, "S 3p": {"electrons_per_atom": 4.7, "centre_eV": -3.33, "lower_mark_eV": -5.8, "upper_mark_eV": -0.5}}, "states_at_the_fermi_level_per_eV_per_atom": 0.66, "mean_states_per_eV_per_atom_in_ranges_from_the_fermi_level": {"−1.5 to 0 eV": 0.85, "−0.3 to 0 eV": 0.8, "0 to 0.3 eV": 0.4, "0 to 1.5 eV": 0.084}, "shares_at_the_fermi_level_percent": {"S 3p": 61, "Cu 3d": 20, "Ag 4d": 15, "Ge 4p": 1, "the rest": 3}, "states_at_the_fermi_level_per_eV_per_atom_of_its_element": {"Ag 4d": 0.4, "Cu 3d": 1.04, "Ge 4s": 0.003, "Ge 4p": 0.045, "S 3p": 0.8}}, "structure": {"cell": {"a": 7.336, "b": 6.99, "c": 6.459}, "sites": [["Ag", "4b", 0.2381, 0.1711, 0], ["Cu", "2a", 0, 0.353, 0.4853], ["Ge", "2a", 0, 0.6665, 0.9913], ["S", "2a", 0, 0.3795, 0.8375], ["S", "2a", 0, 0.6474, 0.3384], ["S", "4b", 0.2489, 0.1766, 0.3909]], "relaxed_in": "r²SCAN", "starting_structure": "a calculated one from the Open Quantum Materials Database"}, "ground_state": {"method": "r²SCAN", "program": "our DFT code", "energy_above_hull_meV_per_atom": 30, "magnetic_order": "none"}, "notes_on_the_results": {"notes": ["Part of Ge 4p lies far down, among the s bands, which pull its lower mark down to −13.3 eV, and can pull its centre too, which comes out at −6.73 eV, so neither is given as a value.", "Within 1.5 eV of the Fermi level the density of states, per eV and atom and averaged over about 0.1 eV, is highest (1.04) at −0.95 eV. It stays above half of that from −2.68 to +0.08 eV, which reaches beyond those 1.5 eV. Unaveraged, it is under 0.002, as in a gap or a very light band, from about +0.43 to +1.68 eV."]}, "run_times": {"this_property": ["Our DFT code, r²SCAN single point with density of states (16 atoms, 150 k-points, 900-point k-mesh for the density of states): 82 s on 16 vCPUs (AMD EPYC)."]}}